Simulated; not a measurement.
{"formula": "ScAu3Al2", "space_group": "P6_3/mmc", "property": "relaxed structure and formation energy", "method": {"name": "r²SCAN", "program": "our DFT code", "known_error": "On alloys and other crystals with few anions or none in our tests, it missed measured formation enthalpies by 0.05 eV per atom and volumes by 1.5% on average. Its competing phases and elements may have used any of our builds. Put on one zero, their energies agreed within 0.13 meV per atom in nine of ten, but about one magnetic run in fifty ended in another state."}, "notes": ["A learned potential took the relaxation's first steps, and DFT finished it. No distortion of lower symmetry was looked for, except any that an order of spins or orbitals brings, so the crystal may be unstable against one.", "The values with spin–orbit coupling rest on a further run, with no atom moved. All the others leave it out. In our tests on six compounds, our DFT code and VASP differed by 0.01 eV per atom on average in the coupling's effect on the formation energy.", "The hull is built from a list of measured and predicted phases of these elements, in the same method. Most of those were relaxed by a learned potential and then loosely by DFT, which in a few left the potential's cell as it was.", "In our tests the cohesive energies of 22 transition metals missed by 0.4 eV per atom on average, and a compound carries its elements' errors in proportion.", "The states at the Fermi level are averaged over about 0.1 eV.", "A label such as Au1 counts that element's sites, in the structure's order.", "The formation energy is relative to hcp Sc (ferromagnetic in r²SCAN, unlike the real metal; the moments lower that metal by about 40 meV per Sc atom), fcc Au and fcc Al.", "Our list of phases has no other structure of this formula, so none was compared."], "structure": {"cell": {"a": 4.396, "c": 12.6}, "sites": [["Sc", "2b", 0, 0, 0.25], ["Au", "2a", 0, 0, 0], ["Au", "4f", "1/3", "2/3", 0.1379], ["Al", "4f", "1/3", "2/3", 0.5793]], "relaxed_in": "r²SCAN", "before_relaxation": {"source": "a calculated one from the Alexandria database", "space_group": "P6_3/mmc", "cell": {"a": 4.437, "c": 12.64}, "sites": [["Sc", "2b", 0, 0, 0.25], ["Au", "2a", 0, 0, 0], ["Au", "4f", "1/3", "2/3", 0.1371], ["Al", "4f", "1/3", "2/3", 0.5849]]}}, "values": {"formation_energy_eV_per_atom": -0.618, "energy_above_hull_meV_per_atom": 60, "cohesive_energy_eV_per_atom": 4.2, "band_gap_eV": 0.0, "states_at_fermi_level_per_eV_per_atom": 0.27, "unenhanced_sommerfeld_coefficient_mJ_per_K2_per_mol_of_atoms": 0.63, "density_g_per_cm3": 10.86, "volume_Å3_per_atom": 17.57, "magnetic_order": "none", "formation_energy_with_spin_orbit_eV_per_atom": -0.648, "band_gap_with_spin_orbit_eV": 0.0, "states_at_fermi_level_with_spin_orbit_per_eV_per_atom": 0.27, "dimensions_of_bonding": 3, "is_polar": false, "nearest_neighbours_Å": {"Au–Al": 2.64, "Sc–Au": 2.9}, "neighbours": {"Sc": "8 Au (6 at 2.90 and 2 at 3.15 Å) and 6 Al at 3.33 Å", "Au1": "6 Al at 2.73 Å, 6 Au at 3.08 Å and 2 Sc at 3.15 Å", "Au2": "4 Al (3 at 2.64 and 1 at 2.74 Å), 4 Au (1 at 2.82 and 3 at 3.08 Å) and 3 Sc at 2.90 Å", "Al": "7 Au (3 at 2.64, 3 at 2.73 and 1 at 2.74 Å), 3 Al at 3.23 Å and 3 Sc at 3.33 Å"}, "lowest_mixture_of_other_formulas": [{"formula": "AuAl2", "space_group": "Fm-3m", "share_of_atoms": 0.5, "formation_energy_eV_per_atom": -0.483, "structure_is_from": "the Materials Project"}, {"formula": "ScAu2", "space_group": "I4/mmm", "share_of_atoms": 0.5, "formation_energy_eV_per_atom": -0.874, "structure_is_from": "the Materials Project"}], "energy_above_that_mixture_meV_per_atom": 60}, "notes_on_the_results": {"notes": ["No lower state came from starting with parallel or opposed spins."]}, "run_times": {"relaxation_and_ground_state": ["The learned potential PET-MAD, first guess at the structure, which DFT may not use (12 atoms): 10 s on 4 vCPUs (AMD EPYC).", "Our DFT code, r²SCAN single point, 8 runs (12 atoms): from 7 s (192 k-points, light settings) to 14 s (192 k-points, spin-polarised, light settings) on 4 vCPUs (AMD EPYC), summing to 83 s.", "Our DFT code, r²SCAN single point, 3 runs (24 atoms, spin-polarised, light settings): from 13 s (128 k-points) to 22 s (96 k-points) on 16 vCPUs (AMD EPYC), summing to 53 s.", "Our DFT code, r²SCAN relaxation (12 atoms, 243 k-points, 5 steps): 11 s on 16 vCPUs (AMD EPYC).", "Our DFT code, r²SCAN single point with band energies (12 atoms, 324 k-points, bands at 120 k-points): 11 s on 16 vCPUs (AMD EPYC).", "Our DFT code, r²SCAN single point with density of states (12 atoms, 147 k-points, 1,176-point k-mesh for the density of states): 8 s on 16 vCPUs (AMD EPYC).", "Our DFT code, r²SCAN+SOC single point with density of states (12 atoms, 147 k-points, 1,176-point k-mesh for the density of states): 25 s on 16 vCPUs (AMD EPYC).", "Together these used 35 vCPU-minutes."]}}